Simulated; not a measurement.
{"formula": "GdScO3", "space_group": "Pnma", "property": "Bader charges", "method": {"name": "r²SCAN, with Bader's analysis of the density", "program": "our DFT code", "known_error": "In our tests on over 100 crystals, our DFT code's and VASP's mean charges of an element differed by 0.01 e in the median, and by about 0.3 e at most, in perchlorates, where our DFT code's match a calculation with all the electrons."}, "notes": ["A Bader charge is not an oxidation state: in a salt it's usually smaller, and in an alloy it also counts how the atoms share the space.", "Our own script averages the atoms' charges, and gives any maximum of the density on a bond between two like atoms of a non-metal or metalloid to those atoms.", "The remaining notes are on the crystal's structure and ground state.", "The gap in r²SCAN is typically 20 to 30% too narrow, by our tests.", "r²SCAN can choose the wrong magnetic order, or give one to a crystal that really has none."], "caution": "The crystal's structure or ground state is in some doubt; see the notes after the results.", "values": {"mean_charges_e": {"Gd": 2.14, "Sc": 2.08, "O": -1.4}, "mean_basin_volumes_Å3": {"Gd": 14.4, "Sc": 8.1, "O": 13.3}}, "structure": {"cell": {"a": 5.749, "b": 7.945, "c": 5.479}, "sites": [["Gd", "4c", 0.0605, 0.25, 0.4819], ["Sc", "4a", 0, 0, 0], ["O", "4c", 0.4497, 0.25, 0.6222], ["O", "8d", 0.1955, 0.5639, 0.6931]], "relaxed_in": "r²SCAN", "starting_structure": "a measured one from the Crystallography Open Database"}, "ground_state": {"method": "r²SCAN", "program": "our DFT code", "energy_above_hull_meV_per_atom": 0, "magnetic_order": "antiferromagnetic"}, "notes_on_the_results": {"notes": ["The remaining notes are on the crystal's structure and ground state.", "Learned potentials relaxed some other structures of this formula and put them higher, and DFT didn't calculate them, so one may still be lower."]}, "run_times": {"this_property": ["Our DFT code, r²SCAN single point with Bader charges (20 atoms, 150 k-points, spin-polarised): 32 s on 16 vCPUs (AMD EPYC)."]}}